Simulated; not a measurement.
{"formula": "Ba2Y3Si2O8F5", "space_group": "Pba2", "property": "effective masses", "method": {"name": "r²SCAN without spin–orbit coupling or phonons, as the bare bands' conductivity masses, averaged over each edge's carriers at 300 K", "program": "The DFT code and BoltzTraP2 26.3.1", "known_error": "We have no test on bands as narrow as its holes', whose masses depend strongly on the functional, and whose real carriers often hop as small polarons, while in our tests the electrons' masses of 12 semiconductors were 8% off HSE06's."}, "notes": ["A carrier's mass is the harmonic mean over directions.", "The distance to the next band is the least at one k-point, among the states within 0.1 eV of the edge.", "Values are capped at 50 mₑ. A heavier mass is only rough, and the interpolation's noise can make it far too light.", "Coordinates of k are in the reciprocal axes of the conventional cell.", "The remaining notes are on the crystal's structure and ground state.", "The gap in r²SCAN is typically 20 to 30% too narrow, by our tests."], "values": {"electron_mass_mₑ": 0.59, "electron_masses_by_direction_mₑ": {"along a": 0.57, "along c": 0.57, "along b": 0.63}, "electron_density_of_states_mass_mₑ": 0.58, "effective_density_of_conduction_states_at_300_K_per_cm3": 1.1e+19, "conduction_bottom_at": "Γ", "distance_to_the_next_conduction_band_eV": 0.47, "hole_mass_mₑ": 7.5, "hole_masses_by_direction_mₑ": {"along b": 4.0, "along a": 7.0, "along c": "over 50"}, "hole_density_of_states_mass_mₑ": 11, "effective_density_of_valence_states_at_300_K_per_cm3": 9.3e+20, "valence_top_at": "zone-boundary point k = (0, 0, 0.5)", "distance_to_the_next_valence_band_eV": 0.0}, "structure": {"cell": {"a": 8.874, "b": 12.647, "c": 5.095}, "sites": [["Ba", "4c", 0.1414, 0.2945, 0], ["Y", "2a", 0, 0, 0.0042], ["Y", "4c", 0.1781, 0.5609, 0.444], ["Si", "4c", 0.0766, 0.8429, 0.4386], ["O", "4c", 0.0825, 0.8581, 0.7536], ["O", "4c", 0.0885, 0.1264, 0.3176], ["O", "4c", 0.1222, 0.7259, 0.3339], ["O", "4c", 0.1873, 0.9259, 0.2804], ["F", "2b", 0, 0.5, 0.1551], ["F", "4c", 0.0622, 0.4102, 0.6093], ["F", "4c", 0.2273, 0.0779, 0.8436]], "relaxed_in": "r²SCAN", "starting_structure": "a measured one from the Crystallography Open Database"}, "ground_state": {"method": "r²SCAN", "program": "dft", "energy_above_hull_meV_per_atom": 3, "magnetic_order": "none"}, "notes_on_the_results": {"notes": ["The valence band comes within 0.02 eV of its top at Γ too.", "Holes, whose edge lies at the zone-boundary point k = (0, 0, 0.5): 4.03 mₑ along b, 6.97 along a and 140 along c, with a harmonic mean of 7.53. Their band comes within 0.02 eV of that edge at Γ, where the gap counts as direct. Their density-of-states mass, with all bands and valleys, is 11.1 mₑ. At the edge's own wavevector, the next band lies 0.18 eV lower. Among the states within 0.1 eV of the edge, that vertical distance falls to zero."]}, "run_times": {"this_property": ["r²SCAN single point with band energies, 6 runs (40 atoms, 24 k-points): from 30 s (bands at 26 k-points) to 2.3 min (bands at 320 k-points) on 16 vCPUs (AMD EPYC), summing to 9.5 min.", "r²SCAN single point with band energies (40 atoms, 24 k-points, bands at 1 k-point): 47 s on 4 vCPUs (AMD EPYC).", "BoltzTraP2, band interpolation and Boltzmann transport (40 atoms, 11 bands, 449 irreducible k-points): 11 s on 4 vCPUs (Intel Xeon).", "Together these used 2.6 vCPU-hours."]}}